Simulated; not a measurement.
{"formula": "K3Ba2RuO6", "space_group": "C2/m", "property": "magnetocrystalline anisotropy and orbital moments", "method": {"name": "r²SCAN with spin–orbit coupling, in the projected form, by second variation", "program": "dft", "known_error": "On insulators with first-row d³ or high-spin d⁵ ions in our tests, it missed the measured anisotropy by up to 0.35 meV per magnetic atom. On eight of those in the DFT code, second variation missed by up to 0.13 meV, which was half of that crystal's measured value, and gave the wrong sign for one with a tiny anisotropy. r²SCAN has no unique form for spins that can tilt. On 60 random magnets with small cells, in the DFT code but with older PAW data and coarser k-meshes, the spin–orbit part in its multicollinear form, which we trust less, differed from the projected form's by a median of 21%, and had the other sign for 6. In the projected form, second variation came within 10% of self-consistent runs for 56 of the 58 of those that had both."}, "notes": ["With 4d and 5d ions we have set three insulators against measurements, whose sizes are uncertain by a factor of two or three. For SrRu₂O₆ and NaOsO₃ r²SCAN gave the measured easy axis, but a smaller size, by up to about five times, or fifteen with canting left out. For (NH₄)₂ReF₆, with rubidium standing in for its ammonium, it gave about twice the size that a powder's susceptibility suggests, and the other sign.", "The anisotropy is for 0 K, and includes the dipolar energy. We haven't tested the orbital moments against measurements.", "An element's sites are numbered as they come in the structure.", "The remaining notes are on the crystal's structure and ground state.", "r²SCAN can choose the wrong magnetic order, or give one to a crystal that really has none."], "caution": "The crystal's structure or ground state is in some doubt; see the notes after the results.", "structure": {"cell": {"a": 6.32, "b": 11.029, "c": 6.427, "beta": 109.2}, "sites": [["K", "2a", 0, 0, 0], ["K", "4g", 0, 0.3467, 0], ["Ba", "4h", 0, 0.1679, 0.5], ["Ru", "2d", 0, 0.5, 0.5], ["O", "4i", 0.2989, 0, 0.686], ["O", "8j", 0.1933, 0.3705, 0.6925]], "relaxed_in": "r²SCAN", "starting_structure": "a calculated one from the Alexandria database"}, "values": {"anisotropy_constant_MJ_per_m3": 0.28, "anisotropy_energy_meV_per_magnetic_atom": 0.37, "easy_axis": "[0.32 0 1]", "hard_axis": "[1 0 0.02]", "direction_is_clear_of_the_known_error": true, "orbital_moments_μB": {"spins along [0.32 0 1]": {"Ru": -0.019, "O1": 0.004, "O2": 0.005}, "spins along b": {"Ru": -0.019, "O1": 0.008, "O2": 0.003}}}, "ground_state": {"method": "r²SCAN", "program": "dft", "energy_above_hull_meV_per_atom": 36, "magnetic_order": "antiferromagnetic"}, "notes_on_the_results": {"notes": ["In the calculated order, spins are parallel out to 6.32 Å, and opposed in all of the Ru–Ru pairs at 6.36 Å and in all at 6.43 Å. The real crystal's pattern can be another.", "Spin–orbit coupling is added to the collinear state by second variation. In r²SCAN the spin moments within atomic spheres are Ru ±1.65, O1 ±0.12, O2 ±0.12 μB. Without spin–orbit coupling, and on a rough k-mesh, the gap is about 1.7 eV.", "The easiest direction is [0.32 0 1]. Spins along b cost 0.366 meV per magnetic atom more, and along [1 0 0.02], the hardest, 0.411. The barrier between the first two is K = 0.277 MJ/m³.", "In meV per magnetic atom, the energy along b less that along [0.32 0 1] is made of +0.365 from spin–orbit coupling in second variation and +0.001 from the dipolar fields between the atoms (without a sample's shape). Half the change in each element's spin–orbit energy is K −0.015, Ba +0.265, Ru +0.112, O +0.005. That splits what two elements cause together equally between them, and would add up to the first part if second order were exact.", "Orbital moments are means over a site's atoms, projected on orthogonalised (Löwdin) atomic orbitals, in second variation, and positive where parallel to the atom's spin.", "The dipolar part is summed over the spin density of the run without spin–orbit coupling. It leaves out each atom's field on itself, taking an atom to be all the points that lie nearest to it.", "In its projected form, r²SCAN sees the spin density only along the direction that is being tested, so a tilt of the spins away from that direction has no exchange field.", "The finest k-mesh has 192 points, with a smearing of 0.05 eV. The directions are compared by their free energies at that smearing. The PAW data and the cutoff, of 594 eV, are the defaults of the DFT code.", "The remaining notes are on the crystal's structure and ground state.", "Without a U, the gap in r²SCAN of a compound with moments on an open d shell can be several times too narrow.", "The ground state leaves out spin–orbit coupling, which is strong on Ru, and can change or remove the moments, and with them the order and any gap."]}, "run_times": {"this_property": ["r²SCAN single point (24 atoms, 24 k-points, spin-polarised): 30 s on 4 vCPUs (Intel Xeon).", "NumPy and SciPy, dipolar sum over the spin density: 19 s on 4 vCPUs (Intel Xeon).", "r²SCAN single point with force-theorem magnetic anisotropy, continued from the converged state, 2 runs (24 atoms, 24 k-points, spin-polarised): 1.8 min and 5.6 min (192-point k-mesh for the non-self-consistent bands) on 4 vCPUs (Intel Xeon).", "Together these used 33 vCPU-minutes."]}}